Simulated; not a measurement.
{"formula": "Ca4EuO(BO3)3", "space_group": "Cm", "property": "barrier to an ion's migration", "of": {"ion": "Ca", "charge": 2, "mechanism": "vacancy", "path": "the easiest"}, "method": {"name": "HSE06 in a supercell, on paths from nudged elastic bands in the learned potential PET-OMat", "program": "The DFT code, with UPET 0.3.1 and ASE 3.30 for the paths", "known_error": "In our tests on 21 barriers of charged defects in insulators, nearly all of them vacancies, HSE06 missed the measured one by 0.16 eV on average and was too low in 17, where r²SCAN missed by 0.13 eV; none of those tests was on a magnet."}, "notes": ["The barrier is the least energy, above the lowest form of one isolated vacancy, at which the hops that were found join into an endless path. The energy to make the vacancy, its binding to other defects, and zero-point motion are left out.", "The supercell has 54 atoms and repeats every 9.4 Å, with the crystal's lattice held. The vacancy is made by removing Ca²⁺, against a uniform background charge, so no polaron goes with it. The lattice is r²SCAN's, and HSE06's own could give another barrier. The potential has no notion of charge, so its own energies may be those of another charge.", "The potential's own figures and the size corrections come from structures that the learned potential PET-OMat relaxed and DFT didn't. The potential was trained on PBE, and has no notion of charge.", "Each energy has its own size correction, for the strain between the defect and its periodic copies, which the potential finds in a cell of 324 atoms. By a sum over point charges, the charge's interaction with its copies makes the barrier too high by about 0.9 eV divided by the static permittivity, which wasn't calculated.", "HSE06 samples the supercell's whole zone with a mesh of 6 k-points.", "An element's sites are numbered in the order in which the structure lists them.", "The search follows a limited number of forms and hops, and can miss a lower path.", "Fixed settings of the search for hops, unless a run says otherwise: BFGS relaxes the defect's forms to 0.015 eV/Å or for 150 steps, whichever comes first. Each hop is first relaxed halfway along, in up to 5 of the roomiest ways past the atoms in between. Only hops that may bear on a barrier, and a few more, get a band, by one of those ways. Another way gets one only if its middle lies below that band's top, so a lower way can be missed. A band starts with 5 to 9 images between its ends, and has springs of 1 eV/Å² and the improved tangent. FIRE moves it to 0.3 eV/Å or for 25 steps, and then, with its top image climbing and looser limits for the others, to 0.04 eV/Å or for 80 steps. A band that passes a resting place is split there. A top image that hasn't settled is then moved on its own, by BFGS. A hop is given up if its ends relax to other places, if over 0.12 eV/Å is left on its top image, or if an atom jumps over 2.2 Å between images. In a larger cell BFGS relaxes each form and saddle to 0.01 eV/Å or for 110 steps, with a saddle kept from moving along its unstable mode, or along its band if none is found. It counts as lost there if its fastest atom's distance to one of its 4 nearest neighbours changes by over 0.3 Å. Any band still running 120 minutes into the search is stopped, and so is any relaxation at 180 minutes.", "Fixed settings of the denser bands in PET-OMat: up to 12 hops that still have no saddle, and may decide the easiest path or the barrier that was asked for, get such bands from two starts, and keep the lower. Those have 7 to 35 images between their ends, whatever number the run has set, and springs of 5 eV/Å². FIRE moves them whole for up to 250 steps, and only then do their top images climb, by BFGS. They are given up 220 minutes into the search, and in this potential the search's other two limits on time are 180 minutes longer than usual.", "Fixed settings of DFT's correction of a hop: it takes up to 10 quasi-Newton steps, which start from the potential's force constants and move no atom over 0.2 Å. They end once the next is predicted to change the energy by under 0.02 eV, or 0.06 after the last that is allowed, and that change is added. A saddle whose first forces reach 0.15 eV/Å (rms) is also tested by a step off it, if any step is left. HSE06 takes its own such steps after the semilocal functional's, from that one's geometry and force constants wherever it has settled the cell.", "The remaining notes are on the crystal's structure and ground state.", "r²SCAN puts Eu's filled 4f levels too high, which narrows the gap of a compound of divalent Eu or closes it, and its volume can be 5% too small. It also binds trivalent Eu too weakly, by about 0.6 eV for each Eu atom beyond its usual error, in our test against measurement.", "Beside the open 4f shell of trivalent Ce, Eu or Yb, the gap in r²SCAN usually opens at the 4f levels, and was 4 to 8 times too narrow in our tests on five oxides.", "r²SCAN can choose the wrong magnetic order, or give one to a crystal that really has none."], "caution": "The crystal's structure or ground state is in some doubt; see the notes after the results.", "values": {"barrier_eV": 0.72, "path_crosses_the_crystal": "along c", "hops_calculated_in_DFT": [{"between": "Ca2 and Ca2", "length_Å": 3.57, "direction": "along c", "saddle_above_the_lowest_form_eV": 0.72}], "neighbours_of_the_moving_ion": {"at_the_limiting_saddle": "4 O at 2.16 to 2.50 Å, 1 more O at 2.73 Å and 3 B at 2.76 to 3.11 Å", "nearest_other_atom_there": "O at 2.98 Å", "nearest_O_there_had_they_not_moved": "1.68 to 2.94 Å", "nearest_O_when_it_is_on_its_lattice_site": "6 at 2.33 to 2.59 Å"}, "size_correction_in_the_barrier_eV": -0.08, "by_the_learned_potential_alone": {"barrier_eV": 0.73, "energies_along_the_limiting_hop_without_size_correction_eV": [0.0, 0.13, 0.43, 0.67, 0.75, 0.81, 0.54, 0.14, 0.0], "limiting_hop_bows_by_Å": 0.3}}, "structure": {"cell": {"a": 8.057, "b": 16.033, "c": 3.567, "beta": 101.4}, "sites": [["Ca", "4b", 0, 0.113, 0], ["Ca", "4b", 0.1246, 0.3168, 0.3321], ["Eu", "2a", 0.3587, 0, 0.6734], ["B", "2a", 0.7336, 0, 0.3737], ["B", "4b", 0.3123, 0.194, 0.7569], ["O", "2a", 0.1841, 0, 0.0874], ["O", "2a", 0.5586, 0, 0.2772], ["O", "4b", 0.1552, 0.17, 0.5595], ["O", "4b", 0.3283, 0.2687, 0.9503], ["O", "4b", 0.32, 0.4255, 0.4212], ["O", "4b", 0.4523, 0.1442, 0.756]], "relaxed_in": "r²SCAN", "starting_structure": "a calculated one from the Open Quantum Materials Database"}, "ground_state": {"method": "r²SCAN", "program": "dft", "energy_above_hull_meV_per_atom": 0, "magnetic_order": "ferromagnetic", "kind_of_order_is_decided_in_this_method": false}, "notes_on_the_results": {"notes": ["As the potential relaxes it, without DFT, the vacancy is lowest at Ca2. It is 0.46 eV higher at Ca1.", "For comparison, r²SCAN by the DFT code puts the limiting saddle 0.75 eV above the same form of the vacancy, with the same correction for the cell's size, where HSE06 has 0.72.", "The supercell's net moment is 18.0 μB with the vacancy at rest, and 18.0 at the saddle. Each was started from one pattern of spins, and other states of the spins or orbitals, which weren't searched, could shift the barrier.", "On the vacancy as r²SCAN had relaxed it, HSE06 found forces of 0.17 eV/Å (rms), and took 1 step, which moved atoms by up to 0.06 Å. On the saddle as r²SCAN had relaxed it, HSE06 found forces of 0.17 eV/Å (rms), and took 1 step, which moved atoms by up to 0.06 Å.", "Of 10 candidate hops, the potential has a finished band for 6. With no correction for the cell's size, it has the limiting hop's top at 0.81 eV. The lowest hops that this calculation left to the potential are one from Ca2 to Ca1, of 3.55 Å, with its top at 0.75 eV; one from Ca2 to Ca1, of 3.64 Å, at 1.46 eV; another from Ca2 to Ca1, of 3.64 Å, at 1.46 eV. Those with no finished band include one from Ca2 to Ca1, of 4.28 Å, whose roughly relaxed middle lies at 2.45 eV.", "HSE06's barrier was sought only for the easiest path. In the semilocal functional, the easiest path takes 0.75 eV, and joining hops into one network in all three directions takes 1.59 eV without a size correction, by a calculation that rests partly on structures which only the potential relaxed.", "To the potential this lattice is squeezed, with a mean pressure of 3.8 GPa, which can shift its own values. The cells of the vacancy and the saddle may have ended in different states of their partly filled f shells, which would shift the barrier. PET-OMat takes no spins as input, and learned mostly from parallel ones.", "In the supercell the potential has 0.81 eV for the saddle that limits its own easiest path, and on the same structures, with no atom moved, a second potential, MACE-MPA-0, has 0.67 eV.", "The remaining notes are on the crystal's structure and ground state.", "Its Eu has a moment of about 6 μB, which marks it as trivalent, or nearly so. The real trivalent ion has no moment in its ground state, since its orbital moment, which is left out here, cancels its spin. r²SCAN also puts its one empty majority-spin 4f level at or just above the Fermi level, which closes any real gap or makes it far too narrow.", "The magnetic order is undecided, since the lowest states are too close to rank with confidence."]}, "run_times": {"this_property": ["PBEsol+U single point, 2 runs (18 atoms, 10 k-points, spin-polarised): 11 to 12 s each on 4 vCPUs (AMD EPYC).", "PBEsol+U search for the lowest filling of the orbitals (18 atoms, 10 k-points, spin-polarised, light settings): 49 s on 4 vCPUs (AMD EPYC).", "HSE06 single point, 7 runs (spin-polarised): from 61 s (18 atoms, 45 k-points) to 3.9 min (53 atoms, 6 k-points, charged cell) on 16 vCPUs, summing to 16 min.", "r²SCAN single point (18 atoms, 45 k-points, spin-polarised): 26 s on 4 vCPUs (AMD EPYC).", "r²SCAN single point, 7 runs (53 atoms, 6 k-points, spin-polarised, charged cell): 15 to 24 s each on 16 vCPUs, summing to 2.3 min.", "The learned potential PET-OMat, relaxations and nudged elastic bands for a vacancy's hops, then single points of the smaller cell in MACE-MPA-0 (53 atoms, at least 6 paths, minima and saddles relaxed again with 323 atoms): 8.4 min on 16 vCPUs (AMD EPYC).", "The learned potential PET-OMat, finite-difference Hessian to precondition DFT's steps, 2 runs (53 atoms): 40 to 42 s each on 4 vCPUs (AMD EPYC).", "Together these used 7.3 vCPU-hours."]}}